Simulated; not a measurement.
{"film": "NiSi", "face": "NiSi(111)", "precursor": "NiCp(NO)", "co_reactants": ["SiH4", "H2"], "abbreviations": {"CpH": "cyclopentadiene, C5H6", "Cp": "cyclopentadienyl, C5H5"}, "about": "A calculated cycle of thermal atomic layer deposition (ALD), in growth on one face of the film itself, so it says nothing of nucleation on another material. Its values are calculated, and use a measurement only where they say so. The precursor and the process may never have been tried, and volatility wasn't calculated. * marks an adsorbed species, (g) a gas and (s) a solid. Formulas show which atoms are joined, and no multiple bonds.", "caveat": "In rev-vdW-DF2's tests of this slab with Cl, CO and an adatom, a finer k-mesh than the energies' moved an energy of adsorption by up to 0.01 eV (0.8%), a wider cell (where the site was the same) by 0.009 eV (0.7%), and more held layers by 0.03 eV (2.3%), where the percentages are of those energies' mean size.", "series": ["Thermal ALD on NiSi(111) with SiH4 and then H2, in which the metal's precursor changes", "Thermal ALD on NiSi(111) from NiCp(NO), in which the co-reactant changes", "Thermal ALD from NiCp(NO) and SiH4 and then H2, in which the film or its face changes"], "conditions": "NiCp(NO) at 10 Pa for 2 s, then SiH4 at 100 Pa for 10 s, then H2 at 100 Pa for 10 s, each followed by 5 s in vacuum.", "method": {"slab": "The slab was cut from the crystal at rev-vdW-DF2's lattice (a = 5.156, b = 3.364, c = 5.600 Å), and is 8.2 Å thick, with its lowest 57% of atoms held and Ni and Si outermost. In rev-vdW-DF2 it had the lowest surface energy, by only 1 to 3%, of 39 endings of 9 low-index faces that aren't polar, each in its smallest cell, at chemical potentials midway between those of the film's equilibria with its two neighbouring solids.", "dft": "Plane-wave PAW DFT in our DFT code. Each adsorbed fragment and each step was calculated alone on a slab about 11 to 14 Å wide. Learned potentials proposed poses and paths, and rev-vdW-DF2 gave the structures and the adsorbates' harmonic vibrations. r²SCAN+rVV10, optB88-vdW and RPBE are single points on those. optB88-vdW is close kin to rev-vdW-DF2, so their agreement shows little. RPBE has no dispersion, and can leave a molecule unbound on those structures, which acts as a false barrier to its landing, so its kinetics means little for bulky precursors.", "network": "The steps were listed by rule: the loss of each ligand, the scissions of small fragments, chosen transfers of H and of ligands, and the ways to volatile products. A step outside that list may be faster. A metal complex or silane that any of our cycles doses is taken only in the pose in which it lands, even where a step makes it on the face. Some have a form that is lower by 0.2 to about 2 eV, so such a step can be far too slow. A larger ligand breaks down only by the one or two routes that a rough search with the learned potential PET-MAD found easiest, and takes H in one order. That choice matters: for one Ru precursor, adding other cycles' carbon fragments cut the growth 7 to 600 times, and the precursor's own deposition thousands of times.", "rates": "Harmonic transition-state theory, on the adsorbates' own modes less a saddle's lowest, with those under 50 cm⁻¹ raised to that, and ideal gases with their full entropy. There's no tunnelling, and equivalent paths count once. Diffusion and a molecule's landing in its adsorbed state are assumed to have no barrier. An atom joins or leaves a solid, with no barrier, as a bare adatom. On a flat face a lone one usually lies well above the solid, so the last ligand may leave more easily at a real step or island. A metal atom can also do so with one of the face's O, as at a kink, and in a further run with one halogen. Either can give etching, which may or may not be real. Where DFT's layers of a compound film's own elements, or of Al or Zn, gather into islands, atoms also pass straight between those and the solids, which can speed etching as well as growth, though a step's values are a lone adatom's. Other atoms first have to leave theirs.", "simulation": "Our own mean-field rate equations, with 15 sites a nm² and nothing fitted to measurements, ran from the clean face for up to 100 cycles. Residues can go on building up for thousands, so even a growth that isn't marked as still changing may later fall, or stop. By-products never return, one with a metal, Si or B but no C or H leaves no faster than its vapour pressure in that functional allows (where it isn't also a reactant, and the calculated solids and 100 Pa of O2 can make it up; RPBE's is often many powers of ten above the others', and can give false etching), and the face keeps its structure. In a cycle, residues stay on top and block the face, and a solid that their chemical potentials favour is only noted. The precursor was also run by itself, on the steps that all its cycles on this face share, and once more with its metal's carbides, nitrides, oxides and phosphides free to grow and one atomic layer of the film within reach. Any carbon of its own can also become graphite, with no barrier, in a third such run, and in no other. In those three its own O, and its N except on a nitride, are crowded as its other fragments are. No other solid has a surface of its own, so the model can miss the growth of an oxide that ends a real window. The cycles ended sooner only where they repeated exactly, or were very slow to integrate. Any others are marked as still changing if their deposit varied by over 5% plus 0.005 atoms a nm² in the last 30, unless they swing. A swing's mean can depend on the time steps. The metal and each calculated compound of the film's two elements can grow, with no barrier to nucleation or to mixing, though a bare metal atom reaches a compound only through its pure solid, and one atomic layer of the earlier film can react in each cycle, or in the whole of a reactant's run by itself. Many windows rest on that depth. Si or B that nothing takes up stays adsorbed, so its dose limits itself by assumption. Bare foreign adatoms that are under 1e-20 a site name no solid, unless the face also holds islands of them, or bare carbon chains.", "crowding": "A fragment's binding weakens as in DFT's layers of it, or of one with the same two or more atoms other than H, and steeply beyond the densest, which a small cell can make too sharp for a large ligand. Any other, and NH3, is raised by the layer's spreading pressure times its van der Waals footprint, and if it's volatile by at most its binding. Any attraction in DFT's layers is left out, unless single atoms gather into islands. A gas with a calculated vapour pressure counts as volatile above 1e-4 Pa, a sharp switch that can itself start or stop the growth. Only this cycle's own layers lend their curves, so another cycle on this face may crowd the same fragment differently. A molecule that may lie on top of the layer takes almost no room, so one that evaporates slowly can pile up past a layer. A metal complex's saddle is raised as its reactants are, and any other by the mean of its two sides. There are no hydrogen bonds between unlike species, so NH3 and H2O are hindered too much. In 5678 of our rev-vdW-DF2 calculations of a fragment or a saddle in a layer of another, made after this rule was chosen, the mean rise was 0.52 eV, and 0.80 eV by this rule, whose mean error was 0.50 eV (77% of the rises' mean size). 40% of those layers were of O, CO, Cl or F, and 75% on pure metals. A full layer can jam, since a step's products need their whole size in it, which can give a false lack of growth. Growth can be very sensitive to those sizes: making one residue 7% smaller cut one cycle's a hundredfold, and giving fragments that differ only in H their own sizes, in place of one, moved some onsets by over 200 K, in several functionals alike. The model also assumes that H crowds only H, that bare metal atoms crowd only each other, that a co-reactant's own O, N, halogen, Si, B, Al or Zn species crowd only each other (but for O beside a halide or oxide precursor), and that all the rest crowd each other. In DFT's layers those groups do crowd each other. The assumption stands in for a real layer's defects and for reactions on top of it, so the groups' amounts can add up to more than a real face holds. One further run has a single group. Where a layer was calculated in two cells, and its lone fragment binds more strongly in the wider one than in the narrower, that gain counts as part of the crowding here, also for the fragments that take its curve, and so isn't in the printed steps."}, "checks_against_measurements": ["This model missed our pass mark against published processes (70% of each outcome right, and temperatures within 50 K, better than guessing their median and 75% in order). So did an earlier version, whose cases guided its changes. It ran at its own doses, on flat faces, and is fitted to no case, but wasn't built blind to any. Growth counted, self-limited or not, at any temperature that the paper tried, unless one foreign solid stayed favoured. The figures are rev-vdW-DF2's. Its new cases are too few for a pass. Of 6 processes that grew the metal, it grew it in 3, but all of those are just old cases with one more dose. In 6 that grew an oxide or a nitride, it grew no metal, but nothing else either. For 7 precursors, its temperatures of decomposition were a mean 219 K from the published ones (42% of the absolute temperature; +162 K with its sign), or 120 K (23%; +40 K) if their carbon can become graphite, against 85 K for guessing their median. Many of the published ones are only upper bounds, and one is disputed. On the old cases, which are no test of the changes, it grew the metal in 19 of the 24 that did (RPBE in 4, and rev-vdW-DF2 in 2 if every adsorbate crowds every other), and wrongly in 3 of the 11 that didn't. It was off by 78 K (16%; +58 K) in 18 lowest reported temperatures of growth, against 47 K for guessing, and by 267 K (50%; +255 K) in 8 of decomposition, or 126 K (24%; +37 K) with graphite, against 86 K. Temperatures outside 50 to 650 °C count as those ends, and without graphite 9 of the 15 precursors didn't decompose below 650 °C. Most of the processes that grew the metal burn the ligands of Ru, Rh or Ir, and none confirms the model's growth from a chloride, or of a silicide or an aluminide.", "Against the tabulated enthalpies of 26 whole reactions of 12 precursors (halides, carbonyls and RuO₄), for each molecule of precursor, the mean absolute error was 1.57 eV (47% of the mean size) in rev-vdW-DF2, 1.59 (47%) in r²SCAN+rVV10, 1.94 (57%) in optB88-vdW and 1.76 (52%) in RPBE. Every one was too far uphill in every method, so the methods' spread doesn't show this error. VASP repeated three of them in all but RPBE, and was a further 0.05 to 0.36 eV uphill (2% to 13% of the error). In rev-vdW-DF2, 93 differences between them of over 0.3 eV (5.1 on average) were 15% off, and 95% had the right sign. So rev-vdW-DF2 missed our pass mark (0.5 eV and 15%). For 3 that burn two precursors' ligands, the mean absolute error was 5.53 eV (8.9% of the mean size) in rev-vdW-DF2, 4.46 (7.1%) in r²SCAN+rVV10, 5.67 (9.1%) in optB88-vdW and 4.88 (7.8%) in RPBE. So rev-vdW-DF2 missed our pass mark (the same).", "Against 15 barriers of small molecules on Ru, Rh, Ir and NiAl, derived from measurements (three are those of functionals that match molecular beams, one of them RPBE), the mean absolute error was 0.41 eV (46% of the mean size) in rev-vdW-DF2, 0.50 (55%) in r²SCAN+rVV10, 0.35 (39%) in optB88-vdW and 0.16 (18%) in RPBE. On average rev-vdW-DF2 put the 7 from the gas 0.56 eV (77%) too low, the 5 splittings on the surface 0.29 eV (31%) too low and the 3 recombinations 0.28 eV (22%) too high. In rev-vdW-DF2, 29 differences between them of over 0.2 eV (0.87 on average) were 58% off, and 86% had the right sign. So rev-vdW-DF2 missed our pass mark (0.2 eV and 25%, with differences under 50% off and 85% right in sign). RPBE met it. Trends between faces are barely tested. No measured case had a halogen, a precursor or a large ligand, or was on Mo or a silicide.", "Against 9 binding energies of H, O and small molecules on Ru, Rh and Ir, derived from measurements, the mean absolute error was 0.33 eV (29% of the mean size) in rev-vdW-DF2, 0.49 (43%) in r²SCAN+rVV10, 0.33 (29%) in optB88-vdW and 0.29 (25%) in RPBE. In rev-vdW-DF2, all of them were too strong. RPBE's error is mostly that of NH₃ and two alkanes, which it binds too weakly or not at all. In rev-vdW-DF2, 7 differences between them of over 0.2 eV (0.61 on average) were 25% off, and 100% had the right sign. So rev-vdW-DF2 missed our pass mark (0.2 eV and 25%, with differences under 50% off and 85% right in sign). Trends between faces are barely tested. No measured case had a halogen, a precursor or a large ligand, or was on Mo or a compound."], "this_network": {"fragments": 70, "steps": {"with a saddle": 97, "with no saddle on their lowest proposed path": 2, "with an estimated top": 1}, "layers": 22}, "how_steps_are_given": "Each functional's list is the reaction energy and the barrier (electronic, in eV), and log10 of the rate constant per second at 200, 300 and 400 °C. All are for the bare face, and count from reactants that lie apart, so crowding changes them. A rate is the constant times each reactant's coverage, and a landing's is for one site at its dose's pressure. The bonds and the prefactor are rev-vdW-DF2's, and the prefactor goes with the electronic barrier at 300 °C. The lists of fastest steps rank only scissions, chosen transfers and desorption, and not additions or most other reverse steps, which may be faster.", "cycle": {"simulation": "rev-vdW-DF2's at 300 °C", "outcome": "self-limited growth, off the film's composition, with solid SiO2 favoured", "its last cycle's balance for each Ni atom, to two figures, without traces but with side reactions, which an endless supply of gas can make huge": "NiCp(NO)(g) + 2 SiH4(g) → 0.99 NiSi2(s) + CpH(g) + 1.1 H2(g) + 0.93 NH3(g) + H2O(g)", "route": "One closed route along that cycle's net flows, for one unit of NiSi2. Others run beside it, so its net reaction needn't be the balance. On balance this route takes up no H2.", "net": {"reaction": "NiCp(NO)(g) + 2 SiH4(g) → NiSi2(s) + CpH(g) + H2(g) + NH3(g) + H2O(g)", "electronic energy, and free energy at 200, 300 and 400 °C with each gas at 1 bar, in eV": {"rev-vdW-DF2": [-4.63, -4.78, -4.9, -5.01], "r²SCAN+rVV10": [-5.06, -5.22, -5.33, -5.45], "optB88-vdW": [-4.27, -4.43, -4.54, -4.66], "RPBE": [-4.05, -4.21, -4.32, -4.44]}, "agreement": "The functionals agree on the sign at 300 °C, where they differ by up to 1.01 eV, or 21% of its mean size.", "by_other_methods": {"about": "Enthalpy at 298 K, partly from measurement. The gases and the solid's free atoms are in each method, in Gaussians, with rev-vdW-DF2's vibrations. The atoms condense by their elements' measured enthalpies of sublimation (CRC Handbook, 2000), and a compound forms from its elements in rev-vdW-DF2. It has no spin–orbit coupling, whose lowering of a heavy atom would put deposition further downhill. No rate or simulation uses it. Against the tabulated enthalpies of 12 reductions of gaseous halides and oxides by H₂, the mean absolute error was 0.46 eV (20% of the mean size) in ωB97M-V, 0.55 (23%) in ωB97M(2) and 0.35 (15%) in CCSD(T). So ωB97M-V missed our pass mark (0.5 eV and 15%). On the 26 reactions by which the slabs' methods were checked, the mean absolute error was 0.72 eV (21% of the mean size) in ωB97M-V, 0.85 (25%) in ωB97M(2) and 0.32 (9.4%) in CCSD(T). On the 3 that burn ligands, the mean absolute error was 1.68 eV (2.7% of the mean size) in ωB97M-V, 1.68 (2.7%) in ωB97M(2) and 0.32 (2.1%) in CCSD(T) (on the 1 that gave a value). No scored case had Rh or Ir. The double hybrid ωB97M(2) can break down on Ni and Co complexes: it gives 4.0 eV for Ni(CO)4 → Ni + 4 CO, over twice CCSD(T)'s 1.9. No scored case had Co.", "enthalpy_at_25_°C_eV": {"CCSD(T)": -4.75, "ωB97M-V": -5.94, "ωB97M(2)": -4.09}}}, "doses": [{"dose": "NiCp(NO)", "sum": "NiSi2(s) + NiCp(NO)(g) + Si* → 2 NiSi(s) + cyclo[CH(Si)CHCHCHCH]* + N* + O*", "steps": [{"step": "NiCp(NO)(g) → NiCp(NO)*", "rev-vdW-DF2": [-2.77, 0.0, 3.8, 3.8, 3.7], "r²SCAN+rVV10": [-3.27, 0.0, 3.8, 3.8, 3.7], "optB88-vdW": [-2.86, 0.0, 3.8, 3.8, 3.7], "RPBE": [-1.33, 0.0, 3.8, 3.8, 3.7]}, {"step": "NiCp(NO)* → Ni(Cp)* + NO*", "rev-vdW-DF2": [-0.96, 0.27, 10.0, 10.4, 10.8], "r²SCAN+rVV10": [-1.04, 0.36, 9.0, 9.6, 10.1], "optB88-vdW": [-0.95, 0.28, 9.8, 10.3, 10.7], "RPBE": [-0.72, 0.31, 9.5, 10.1, 10.5], "bonds_at_the_saddle": "Ni–N 2.27 Å", "log10_prefactor": 12.8}, {"step": "Ni(Cp)* → Ni* + (Cp)*", "rev-vdW-DF2": [-0.29, 1.06, 1.6, 3.6, 4.9], "r²SCAN+rVV10": [-0.38, 1.1, 1.3, 3.3, 4.7], "optB88-vdW": [-0.23, 1.04, 1.9, 3.8, 5.2], "RPBE": [-0.02, 1.24, -0.3, 2.0, 3.6], "bonds_at_the_saddle": "Ni–C 2.95 Å", "log10_prefactor": 12.9}, {"step": "NO* → N* + O*", "rev-vdW-DF2": [-2.54, 0.16, 11.7, 11.9, 12.1], "r²SCAN+rVV10": [-2.74, 0.22, 11.0, 11.4, 11.7], "optB88-vdW": [-2.61, 0.11, 12.2, 12.3, 12.5], "RPBE": [-2.57, 0.16, 11.6, 11.9, 12.1], "bonds_at_the_saddle": "N–O 1.80 Å", "log10_prefactor": 13.3}, {"step": "Ni* → Ni(s)", "reaction_energy_eV": {"rev-vdW-DF2": 0.51, "r²SCAN+rVV10": 0.51, "optB88-vdW": 0.49, "RPBE": 0.59}}, {"step": "(Cp)* + Si* → cyclo[CH(Si)CHCHCHCH]*", "rev-vdW-DF2": [0.59, 0.95, 3.8, 5.6, 6.9], "r²SCAN+rVV10": [0.7, 1.14, 1.8, 4.0, 5.5], "optB88-vdW": [0.51, 0.9, 4.4, 6.1, 7.3], "RPBE": [0.54, 0.79, 5.6, 7.1, 8.1], "bonds_at_the_saddle": "Si–C 2.34 Å", "log10_prefactor": 14.0}, {"step": "1/2 Ni(s) + Si* → 1/2 NiSi2(s)", "times": "2", "reaction_energy_eV": {"rev-vdW-DF2": -0.02, "r²SCAN+rVV10": 0.07, "optB88-vdW": -0.04, "RPBE": 0.0}}, {"step": "NiSi2(s) → NiSi(s) + Si*", "times": "2", "reaction_energy_eV": {"rev-vdW-DF2": -0.47, "r²SCAN+rVV10": -0.5, "optB88-vdW": -0.44, "RPBE": -0.46}}]}, {"dose": "SiH4", "sum": "2 NiSi(s) + 2 SiH4(g) → 2 NiSi2(s) + 4 H2(g)", "steps": [{"step": "SiH4(g) → SiH4*", "times": "2", "rev-vdW-DF2": [-0.27, 0.0, 5.2, 5.1, 5.1], "r²SCAN+rVV10": [-0.28, 0.0, 5.2, 5.1, 5.1], "optB88-vdW": [-0.31, 0.0, 5.2, 5.1, 5.1], "RPBE": [0.13, 0.13, 2.6, 3.0, 3.4]}, {"step": "SiH4* → SiH3* + H*", "times": "2", "rev-vdW-DF2": [-1.21, 0.2, 9.3, 9.7, 9.9], "r²SCAN+rVV10": [-1.43, 0.15, 9.8, 10.1, 10.3], "optB88-vdW": [-1.19, 0.25, 8.8, 9.2, 9.5], "RPBE": [-1.19, 0.25, 8.8, 9.2, 9.5], "bonds_at_the_saddle": "Si–H 1.55 Å", "log10_prefactor": 11.4}, {"step": "SiH3* → SiH2* + H*", "times": "2", "rev-vdW-DF2": [-0.44, 0.41, 8.4, 9.1, 9.5], "r²SCAN+rVV10": [-0.56, 0.31, 9.4, 9.9, 10.3], "optB88-vdW": [-0.39, 0.54, 7.0, 7.9, 8.6], "RPBE": [-0.4, 0.5, 7.4, 8.2, 8.8], "bonds_at_the_saddle": "Si–H 2.18 Å", "log10_prefactor": 12.6}, {"step": "SiH2* → SiH* + H*", "times": "2", "rev-vdW-DF2": [-0.92, 0.3, 9.6, 10.0, 10.4], "r²SCAN+rVV10": [-1.16, 0.25, 10.1, 10.5, 10.8], "optB88-vdW": [-0.81, 0.41, 8.3, 9.0, 9.5], "RPBE": [-0.87, 0.34, 9.1, 9.6, 10.0], "bonds_at_the_saddle": "Si–H 1.81 Å", "log10_prefactor": 12.7}, {"step": "SiH* → Si* + H*", "times": "2", "rev-vdW-DF2": [-0.28, 0.56, 7.5, 8.5, 9.2], "r²SCAN+rVV10": [-0.32, 0.56, 7.5, 8.5, 9.2], "optB88-vdW": [-0.27, 0.62, 6.9, 8.0, 8.8], "RPBE": [-0.26, 0.6, 7.1, 8.2, 8.9], "bonds_at_the_saddle": "Si–H 2.02 Å", "log10_prefactor": 13.5}, {"step": "NiSi(s) + Si* → NiSi2(s)", "times": "2", "reaction_energy_eV": {"rev-vdW-DF2": 0.47, "r²SCAN+rVV10": 0.5, "optB88-vdW": 0.44, "RPBE": 0.46}}, {"step": "2 H* → H2*", "times": "4", "rev-vdW-DF2": [1.15, 1.33, -0.4, 2.0, 3.7], "r²SCAN+rVV10": [1.43, 1.52, -2.3, 0.4, 2.3], "optB88-vdW": [1.15, 1.39, -1.0, 1.5, 3.2], "RPBE": [1.08, 1.35, -0.6, 1.8, 3.5], "bonds_at_the_saddle": "H–H 0.88 Å", "log10_prefactor": 13.7}, {"step": "H2* → H2(g)", "times": "4", "rev-vdW-DF2": [0.07, 0.07, 10.9, 10.9, 10.8], "r²SCAN+rVV10": [0.06, 0.06, 11.0, 11.0, 10.9], "optB88-vdW": [0.08, 0.08, 10.7, 10.7, 10.7], "RPBE": [-0.02, 0.0, 11.8, 11.6, 11.4], "log10_prefactor": 11.5}]}, {"dose": "H2", "sum": "cyclo[CH(Si)CHCHCHCH]* + 3 H2(g) + N* + O* → CpH(g) + NH3(g) + H2O(g) + Si*", "steps": [{"step": "cyclo[CH(Si)CHCHCHCH]* → (Cp)* + Si*", "rev-vdW-DF2": [-0.59, 0.37, 10.1, 10.8, 11.3], "r²SCAN+rVV10": [-0.7, 0.44, 9.3, 10.1, 10.7], "optB88-vdW": [-0.51, 0.39, 9.8, 10.6, 11.1], "RPBE": [-0.54, 0.25, 11.4, 11.8, 12.2], "bonds_at_the_saddle": "Si–C 2.34 Å", "log10_prefactor": 14.0}, {"step": "H2(g) → H2*", "times": "3", "rev-vdW-DF2": [-0.07, 0.0, 5.8, 5.7, 5.7], "r²SCAN+rVV10": [-0.06, 0.0, 5.8, 5.7, 5.7], "optB88-vdW": [-0.08, 0.0, 5.8, 5.7, 5.7], "RPBE": [0.02, 0.02, 5.8, 5.7, 5.7]}, {"step": "H2* → 2 H*", "times": "3", "rev-vdW-DF2": [-1.15, 0.18, 7.8, 8.0, 8.2], "r²SCAN+rVV10": [-1.43, 0.09, 8.8, 8.9, 8.9], "optB88-vdW": [-1.15, 0.25, 7.1, 7.5, 7.7], "RPBE": [-1.08, 0.28, 6.8, 7.2, 7.5], "bonds_at_the_saddle": "H–H 0.88 Å", "log10_prefactor": 9.6}, {"step": "(Cp)* + H* → CpH*", "rev-vdW-DF2": [0.35, 1.22, 0.4, 2.6, 4.1], "r²SCAN+rVV10": [0.45, 1.38, -1.3, 1.2, 3.0], "optB88-vdW": [0.37, 1.24, 0.2, 2.4, 4.0], "RPBE": [0.32, 1.19, 0.7, 2.9, 4.4], "bonds_at_the_saddle": "C–H 1.46 Å", "log10_prefactor": 13.3}, {"step": "CpH* → CpH(g)", "rev-vdW-DF2": [1.98, 1.98, -1.5, 2.1, 4.6], "r²SCAN+rVV10": [2.3, 2.3, -4.9, -0.7, 2.2], "optB88-vdW": [1.89, 1.89, -0.5, 2.9, 5.2], "RPBE": [0.78, 0.78, 11.3, 12.7, 13.1], "log10_prefactor": 19.5}, {"step": "H* + O* → OH*", "times": "3", "rev-vdW-DF2": [0.51, 1.43, -1.4, 1.1, 2.9], "r²SCAN+rVV10": [0.59, 1.59, -3.1, -0.3, 1.7], "optB88-vdW": [0.56, 1.55, -2.6, 0.1, 2.1], "RPBE": [0.35, 1.47, -1.8, 0.8, 2.7], "bonds_at_the_saddle": "O–H 1.27 Å", "log10_prefactor": 13.7}, {"step": "OH* + N* → NH* + O*", "rev-vdW-DF2": [-0.67, 0.6, 6.9, 7.8, 8.5], "r²SCAN+rVV10": [-0.74, 0.64, 6.5, 7.5, 8.2], "optB88-vdW": [-0.68, 0.61, 6.8, 7.8, 8.4], "RPBE": [-0.54, 0.64, 6.5, 7.5, 8.2], "bonds_at_the_saddle": "N–H 1.25 Å, H–O 1.28 Å", "log10_prefactor": 13.1}, {"step": "NH* + H* → NH2*", "rev-vdW-DF2": [0.21, 1.08, 1.9, 3.8, 5.1], "r²SCAN+rVV10": [0.29, 1.21, 0.4, 2.6, 4.2], "optB88-vdW": [0.23, 1.15, 1.1, 3.2, 4.6], "RPBE": [0.06, 1.09, 1.8, 3.7, 5.1], "bonds_at_the_saddle": "N–H 1.45 Å", "log10_prefactor": 13.3}, {"step": "NH2* + H* → NH3*", "rev-vdW-DF2": [0.48, 1.2, -0.4, 1.7, 3.3], "r²SCAN+rVV10": [0.56, 1.34, -1.8, 0.5, 2.2], "optB88-vdW": [0.57, 1.28, -1.2, 1.1, 2.7], "RPBE": [0.49, 1.25, -1.0, 1.3, 2.9], "bonds_at_the_saddle": "N–H 1.49 Å", "log10_prefactor": 12.3}, {"step": "NH3* → NH3(g)", "rev-vdW-DF2": [1.17, 1.17, 4.2, 6.1, 7.5], "r²SCAN+rVV10": [1.38, 1.38, 1.9, 4.2, 5.8], "optB88-vdW": [1.13, 1.13, 4.6, 6.5, 7.7], "RPBE": [0.72, 0.72, 8.9, 10.0, 10.8], "log10_prefactor": 16.4}, {"step": "2 OH* → H2O* + O*", "rev-vdW-DF2": [0.89, 0.89, 2.5, 4.2, 5.5], "r²SCAN+rVV10": [0.93, 0.93, 2.0, 3.9, 5.2], "optB88-vdW": [0.95, 0.95, 1.9, 3.7, 5.0], "RPBE": [1.06, 1.06, 0.7, 2.7, 4.2], "bonds_at_the_saddle": "O–H 1.14 Å, H–O 1.34 Å", "log10_prefactor": 12.1}, {"step": "H2O* → H2O(g)", "rev-vdW-DF2": [0.6, 0.6, 9.8, 10.8, 11.4], "r²SCAN+rVV10": [0.78, 0.78, 7.8, 9.1, 10.0], "optB88-vdW": [0.56, 0.56, 10.2, 11.1, 11.6], "RPBE": [0.21, 0.21, 13.0, 13.1, 13.1], "log10_prefactor": 16.0}]}]}, "competing_reactions": {"fastest_steps_of_each_reactant_and_ligand": {"NiCp(NO)*": [{"step": "NiCp(NO)* → Ni(Cp)* + NO*", "values": "as above"}, {"step": "NiCp(NO)* → Ni(NO)* + (Cp)*", "note": "Its top is the highest of several saddles.", "rev-vdW-DF2": [-0.54, 1.15, 0.8, 2.9, 4.3], "r²SCAN+rVV10": [-0.52, 1.25, -0.2, 2.0, 3.6], "optB88-vdW": [-0.38, 1.18, 0.5, 2.6, 4.1], "RPBE": [-0.55, 1.53, -3.2, -0.4, 1.5], "bonds_at_the_saddle": "Ni–C 2.55 Å", "log10_prefactor": 13.0}, {"step": "NiCp(NO)* → Ni(cyclo[CCHCHCHCH])(NO)* + H*", "rev-vdW-DF2": [-0.09, 1.66, -3.0, -0.2, 1.8], "r²SCAN+rVV10": [-0.23, 1.68, -3.2, -0.4, 1.6], "optB88-vdW": [-0.08, 1.76, -4.0, -1.1, 1.0], "RPBE": [0.14, 1.93, -5.8, -2.5, -0.2], "bonds_at_the_saddle": "C–H 1.59 Å", "log10_prefactor": 14.4}, {"step": "NiCp(NO)* → NiCp(NO)(g)", "rev-vdW-DF2": [2.77, 2.77, -11.4, -6.4, -2.9], "r²SCAN+rVV10": [3.27, 3.27, -16.7, -10.8, -6.6], "optB88-vdW": [2.86, 2.86, -12.4, -7.2, -3.6], "RPBE": [1.33, 1.33, 3.9, 6.3, 7.9], "log10_prefactor": 17.9}], "SiH4*": [{"step": "SiH4* → SiH4(g)", "rev-vdW-DF2": [0.27, 0.27, 11.3, 11.6, 11.8], "r²SCAN+rVV10": [0.28, 0.28, 11.2, 11.5, 11.7], "optB88-vdW": [0.31, 0.31, 10.9, 11.3, 11.5], "RPBE": [-0.13, 0.0, 13.0, 13.1, 13.1], "log10_prefactor": 14.0}, {"step": "SiH4* → SiH3* + H*", "values": "as above"}], "H2*": [{"step": "H2* → H2(g)", "values": "as above"}, {"step": "H2* → 2 H*", "values": "as above"}], "(Cp)*": [{"step": "(Cp)* → cyclo[CCHCHCHCH]* + H*", "rev-vdW-DF2": [0.35, 1.64, -2.6, 0.2, 2.2], "r²SCAN+rVV10": [0.31, 1.68, -3.1, -0.1, 1.9], "optB88-vdW": [0.28, 1.65, -2.8, 0.1, 2.1], "RPBE": [0.14, 1.78, -4.1, -1.0, 1.1], "bonds_at_the_saddle": "C–H 1.87 Å", "log10_prefactor": 14.6}, {"step": "(Cp)* → CHCHCHCHCH*", "rev-vdW-DF2": [0.45, 1.62, -3.4, -0.5, 1.6], "r²SCAN+rVV10": [0.36, 1.63, -3.6, -0.6, 1.5], "optB88-vdW": [0.39, 1.65, -3.7, -0.7, 1.4], "RPBE": [0.47, 1.68, -4.0, -1.0, 1.1], "bonds_at_the_saddle": "C–C 2.28 Å", "log10_prefactor": 13.8}], "NO*": [{"step": "NO* → N* + O*", "values": "as above"}, {"step": "NO* → NO(g)", "rev-vdW-DF2": [2.82, 2.82, -12.1, -7.0, -3.4], "r²SCAN+rVV10": [2.98, 2.98, -13.9, -8.5, -4.7], "optB88-vdW": [2.85, 2.85, -12.4, -7.2, -3.6], "RPBE": [1.91, 1.91, -2.4, 1.0, 3.4], "log10_prefactor": 17.8}]}, "the_precursor_alone": {"about": "One dose and purge of the precursor on the clean face at 400 °C, in rev-vdW-DF2's simulation.", "gases_given_off_less_taken_up_per_nm2": {"NiCp(NO)(g)": -7.1, "N2(g)": 3.4, "CpH(g)": 2.5, "H2(g)": 0.68, "C2H2(g)": 0.14}, "left_on_each_nm2": {"O*": 7.1, "Ni*": 2.7, "cyclo[CH(Si)CHCHCHCH]*": 2.5, "cyclo[CCCHCHCH]*": 1.9, "N*": 0.23, "CHCHCH*": 0.14}, "one_of_its_routes": "NiCp(NO)(g) → Ni* + 2/3 CpH(g) + 1/3 cyclo[CCCHCHCH]* + 1/2 N2(g) + O*", "steps": [{"step": "NiCp(NO)(g) → NiCp(NO)*", "values": "as above"}, {"step": "NiCp(NO)* → Ni(Cp)* + NO*", "values": "as above"}, {"step": "Ni(Cp)* → Ni* + (Cp)*", "times": "2/3", "values": "as above"}, {"step": "Ni(Cp)* → Ni(cyclo[CCHCHCHCH])* + H*", "times": "1/3", "rev-vdW-DF2": [-0.15, 1.59, -2.7, -0.2, 1.7], "r²SCAN+rVV10": [-0.31, 1.61, -3.0, -0.4, 1.5], "optB88-vdW": [-0.12, 1.62, -3.1, -0.4, 1.4], "RPBE": [-0.04, 1.89, -6.0, -2.8, -0.6], "bonds_at_the_saddle": "C–H 1.36 Å", "log10_prefactor": 13.8}, {"step": "Ni(cyclo[CCHCHCHCH])* → Ni* + cyclo[CCHCHCHCH]*", "times": "1/3", "rev-vdW-DF2": [0.21, 0.93, 3.7, 5.4, 6.5], "r²SCAN+rVV10": [0.24, 1.13, 1.6, 3.6, 5.0], "optB88-vdW": [0.18, 0.84, 4.7, 6.2, 7.2], "RPBE": [0.15, 0.96, 3.4, 5.1, 6.3], "bonds_at_the_saddle": "Ni–C 2.08 Å", "log10_prefactor": 13.5}, {"step": "cyclo[CCHCHCHCH]* → cyclo[CCCHCHCH]* + H*", "times": "1/3", "rev-vdW-DF2": [-0.51, 0.87, 5.7, 7.0, 7.9], "r²SCAN+rVV10": [-0.6, 0.93, 5.0, 6.5, 7.5], "optB88-vdW": [-0.53, 0.92, 5.1, 6.6, 7.6], "RPBE": [-0.54, 0.88, 5.5, 6.8, 7.8], "bonds_at_the_saddle": "C–H 1.49 Å", "log10_prefactor": 14.6}, {"step": "(Cp)* + H* → CpH*", "times": "2/3", "values": "as above"}, {"step": "CpH* → CpH(g)", "times": "2/3", "values": "as above"}, {"step": "NO* → N* + O*", "values": "as above"}, {"step": "2 N* → N2*", "times": "1/2", "rev-vdW-DF2": [1.13, 2.21, -10.1, -6.0, -3.1], "r²SCAN+rVV10": [1.26, 2.37, -11.8, -7.4, -4.3], "optB88-vdW": [1.23, 2.24, -10.4, -6.2, -3.3], "RPBE": [1.17, 2.2, -9.9, -5.9, -3.0], "bonds_at_the_saddle": "N–N 2.04 Å", "log10_prefactor": 13.4}, {"step": "N2* → N2(g)", "times": "1/2", "rev-vdW-DF2": [0.29, 0.29, 13.0, 13.1, 13.1], "r²SCAN+rVV10": [0.42, 0.42, 12.9, 13.1, 13.1], "optB88-vdW": [0.25, 0.25, 13.0, 13.1, 13.1], "RPBE": [-0.59, 0.0, 13.0, 13.1, 13.1], "log10_prefactor": 15.6}]}, "by_thermodynamics": {"about": "Each reactant's most favourable overall reaction by itself or with the film, whatever its rate, among the calculated solids and this network's gases, by rev-vdW-DF2's free energy at 300 °C.", "NiCp(NO)": {"reaction": "27/2 NiSi(s) + NiCp(NO)(g) → 29/4 Ni2Si(s) + 1/4 Si3N4(s) + 1/2 SiO2(s) + 5 SiC(s) + 5/2 H2(g)", "electronic energy, and free energy at 200, 300 and 400 °C with each gas at 1 bar, in eV": {"rev-vdW-DF2": [-8.32, -9.11, -9.18, -9.25], "r²SCAN+rVV10": [-9.8, -10.59, -10.66, -10.72], "optB88-vdW": [-8.98, -9.77, -9.84, -9.9], "RPBE": [-5.87, -6.66, -6.74, -6.8]}, "agreement": "The functionals agree on the sign at 300 °C, where they differ by up to 3.92 eV, or 43% of its mean size."}, "SiH4": {"reaction": "NiSi(s) + SiH4(g) → NiSi2(s) + 2 H2(g)", "electronic energy, and free energy at 200, 300 and 400 °C with each gas at 1 bar, in eV": {"rev-vdW-DF2": [-0.23, -0.75, -0.85, -0.95], "r²SCAN+rVV10": [-0.29, -0.81, -0.91, -1.01], "optB88-vdW": [-0.08, -0.61, -0.7, -0.8], "RPBE": [-0.02, -0.54, -0.64, -0.74]}, "agreement": "The functionals agree on the sign at 300 °C, where they differ by up to 0.27 eV, or 35% of its mean size."}, "H2": "none"}, "decomposition_in_the_gas": {"method": "Single points in Gaussian bases in our DFT code, on PBE0-D3(BJ) structures, for the single steps that a search with the learned potential OrbMol-v2 found likeliest. Saddles have transition-state theory's rates, and bonds that break without one a ceiling, from rejoining at every collision. The rates are for 10 Pa of the vapour in 100 Pa of N2, and are forward ones alone, so less is lost where the products rejoin. Surfaces, chains and routes of several steps aren't counted, and can be far faster. Against 5 measured rates of silanes' and aluminium alkyls' eliminations at high pressure, the rates were off by a mean factor of 18.1 in ωB97M-V, 19.8 in PBE0-D3(BJ) and 86.0 in r²SCAN-D4. As free-energy barriers, in ωB97M-V, 8 differences between them of over 0.2 eV (0.68 on average) were 29% off, and 100% had the right sign. So ωB97M-V missed our pass mark (tenfold, with differences under 50% off and 85% right in sign). No transition metal's rate was checked, nor the slowing at low pressure. These rates aren't in the simulation.", "NiCp(NO)": {"fastest_at_400_°C": "NiCp(NO) → NiCp + NO", "doubts": ["Some of these results are doubtful; see the notes after them."], "log10 of a ceiling on the calculated channels' forward rate per second at 200, 300 and 400 °C": {"ωB97M-V": [-5.5, -1.3, 1.3], "PBE0-D3(BJ)": [-10.2, -5.0, -1.4], "r²SCAN-D4": [-22.2, -14.8, -9.7], "ωB97M(2)": [-17.9, -11.3, -6.7], "CCSD(T)": [-17.3, -10.8, -6.3]}, "notes_on_the_results": {"doubts": ["ωB97M-V's energy of NiCp(NO) → NiCp + NO is 108 kJ/mol below CCSD(T)'s 351 (both electronic), so the main value is unsure."]}}, "SiH4": {"fastest_at_400_°C": "SiH4 → SiH2 + H2", "doubts": ["This molecule is one of the check's. At 837 °C and high pressure, ωB97M-V's rate for single molecules is 7.4 times too slow."], "log10 of the calculated channels' forward rate per second at 200, 300 and 400 °C": {"ωB97M-V": [-13.9, -9.4, -6.3], "PBE0-D3(BJ)": [-14.8, -10.2, -6.9], "r²SCAN-D4": [-15.2, -10.5, -7.2], "ωB97M(2)": [-14.9, -10.2, -7.0], "CCSD(T)": [-14.4, -9.8, -6.7]}}, "H2": {"fastest_at_400_°C": "H2 → 2 H", "log10 of a ceiling on the calculated channels' forward rate per second at 200, 300 and 400 °C": {"ωB97M-V": [-39.8, -31.6, -25.8], "PBE0-D3(BJ)": [-38.0, -30.1, -24.5], "r²SCAN-D4": [-39.4, -31.3, -25.6], "ωB97M(2)": [-39.8, -31.6, -25.8], "CCSD(T)": [-40.2, -31.9, -26.1]}}}}, "simulated_growth": {"about": "Simulated every 25 °C. Growth is the metal's atoms a nm² in the last cycle, and counts from 0.15. It's unlimited, as in chemical vapour deposition, if it's over 30 or if a dose of the precursor by itself still deposits over a quarter as much after 200 to 1,900 s of it, on the shared steps, which lack any traps or routes that this cycle's add. That deposit may then still be changing, by tenfold or more. What one reactant deposits otherwise is named at about that share, and etching is a net loss of the metal. Such rates assume an endless supply of gas. Self-limited growth needn't be saturated, since the cycle may clear the residues that stop a reactant by itself. A window is where growth is self-limited, the metal's share of the deposit is within 9 at.% of the film's, the precursor doesn't go on depositing with its residues, and no foreign solid is named. One is named only if it's favoured at the end of every dose (in unlimited growth, of the precursor's), among the elements and the incomplete set of compounds, nearly all binary, that were calculated. The face also has to hold over one atom a nm² of each of its foreign elements, even if only in whole ligands, so a solid may be favoured within a window too. Of several, the one that gains most for each of its atoms is named, though another may be more stable. Where the cycles swing, and no solid passes that test in all of them, one that passes it in over half of them is named. Wherever growth passed those tests as self-limited, up to five cycles were also run with the precursor's dose 100 times as long, and likewise with that of any co-reactant with Al or Zn. The precursor's part of a deposit is its metal, and that co-reactant's is all the rest. Unless that part was then under 4.5 atoms a nm², or under 7.5 times the usual growth, whole runs followed with the dose 10 and 100 times as long, and one that swings gives its mean. A rise from one length to the next is steep if each usual dose's length adds over 0.15 atoms a nm², and over a quarter of the usual growth. Growth doesn't count as self-limited where that part passes 45 atoms a nm² (80 for the precursor on a metal, with a co-reactant of Si or B, or with one of Al or Zn where the precursor alone deposits under 0.15) with or after a steep rise, even if it then levels off. Where the hundredfold dose gave under 45, but over 13.5 and over 22.5 times the usual growth, a dose 1,000 times as long was run too, which counts only if its own rise is steep. All those runs start from the clean face, which a longer dose can poison sooner, so a rise can be missed. The amounts are given up to 400 °C, and not for the further runs. All four functionals put every checked deposition from a halide, a carbonyl or RuO4 too far uphill, by about half of its enthalpy's mean size, so a lack of growth, or etching, may be false even where they agree.", "doubt": "The precursor's carbon has no sink in the model's main runs, so any that stays shuts the face, and limits the growth by assumption. A lack of deposition by the precursor alone, or a window's upper end, is therefore no sign that it's stable. In the other limit, if its carbon can also become graphite with no barrier, which may be too easy, the precursor alone still stops up to 650 °C in rev-vdW-DF2. Other residues, or fragments that don't reach bare C, can still shut the face, so that is no sign of stability either. Near or below the simulated amounts of N* and O*, DFT's layers rebuild the face or react, so their saturation is unsure, and a real face may go on reacting.", "rev-vdW-DF2": {"outcomes": {"50 to 100 °C": "no growth of NiSi, with solid Si3N4 favoured", "125 to 175 °C": "no growth of NiSi, with solid SiO2 favoured", "200 to 250 °C": "self-limited growth, with solid SiO2 favoured", "275 °C": "no growth of NiSi, with solid SiO2 favoured", "300 °C": "self-limited growth, off the film's composition, with solid SiO2 favoured", "325 °C": "no growth of NiSi, with solid SiO2 favoured", "350 to 375 °C": "self-limited growth, off the film's composition, with solid SiC favoured", "400 to 450 °C": "self-limited growth, off the film's composition, with solid SiO2 favoured", "475 °C": "self-limited growth, off the film's composition, with solid C favoured", "500 to 550 °C": "self-limited growth, off the film's composition, with solid SiC favoured", "575 to 650 °C": "self-limited growth, off the film's composition"}, "°C": [100, 150, 200, 250, 300, 350, 400], "Ni in a cycle": [0.019, 0.026, 0.37, 0.2, 2.1, 0.15, 0.45], "Si in a cycle": [0, 0.026, 0.33, 0.22, 4.2, 0.31, 0.9], "Ni from the precursor alone, with no sink for its carbon": [0, 0, 0, 0.013, 0, 0, 0], "Ni from the precursor alone, if its residues can form solids, and its carbon graphite, with no barrier": [0, 0, 0, 0.013, 0, 0, 0], "still_changing_in_the_last_cycle": "125, 250 and 325 °C", "earlier_cycles_that_did_grow_where_the_last_doesn't,_if_ten_or_more": {"75 °C": 14, "150 °C": 17, "175 °C": 15, "275 °C": 36, "325 °C": 99}, "C left in broken ligands by its first dose": [3.5, 14, 14, 16, 18, 19, 23], "at_175_°C_where_the_cycles_give_no_growth": {"left_on_each_nm2": {"O*": 15, "cyclo[CH(Si)CHCHCHCH]*": 2.8, "H*": 2.3, "Ni*": 0.4}, "most_limiting_step": "H* + O* → OH*, in the dose and purge of H2. Its barrier on the bare face is 1.43 eV. Made ten times faster both ways, it raises the growth a few cycles later from 0.11 to 0.21, the most of 19 tried that pile up no residue. Over the last 20 of 200 more cycles the mean growth is 0.22 with that haste, and 0.11 without."}}, "r²SCAN+rVV10": {"outcomes": {"50 to 125 °C": "no growth of NiSi, with solid Si3N4 favoured", "150 to 225 °C": "no growth of NiSi, with solid SiO2 favoured", "250 to 275 °C": "self-limited growth, with solid SiO2 favoured", "300 to 500 °C": "self-limited growth, off the film's composition, with solid SiO2 favoured", "525 °C": "self-limited growth, off the film's composition, with solid SiC favoured", "550 to 600 °C": "self-limited growth, off the film's composition, with solid SiO2 favoured", "625 to 650 °C": "self-limited growth, off the film's composition"}, "°C": [100, 150, 200, 250, 300, 350, 400], "Ni in a cycle": [0, 0.017, 0.029, 0.3, 0.54, 0.27, 0.82], "Si in a cycle": [0, 0, 0.039, 0.31, 0.83, 0.55, 1.6], "Ni from the precursor alone, with no sink for its carbon": [0, 0, 0, 0, 0.015, 0, 0], "Ni from the precursor alone, if its residues can form solids, and its carbon graphite, with no barrier": [0, 0, 0, 0, 0.015, 0, 0], "still_changing_in_the_last_cycle": "75 to 100, 150 to 175 and 225 °C", "earlier_cycles_that_did_grow_where_the_last_doesn't,_if_ten_or_more": {"100 °C": 10, "150 °C": 11, "175 °C": 21, "200 °C": 13, "225 °C": 12}, "C left in broken ligands by its first dose": [1.2, 14, 14, 16, 18, 19, 20], "at_225_°C_where_the_cycles_give_no_growth": {"left_on_each_nm2": {"O*": 14, "cyclo[CH(Si)CHCHCHCH]*": 2.8, "H*": 2.5, "cyclo[CCCHCHCH]*": 0.21}, "most_limiting_step": "H* + O* → OH*, in the dose and purge of H2. Its barrier on the bare face is 1.59 eV. Made ten times faster both ways, it raises the growth a few cycles later from 0.11 to 0.29, the most of 19 tried that pile up no residue. Over the last 20 of 200 more cycles the mean growth is 0.3 with that haste, and 0.11 without."}}, "optB88-vdW": {"outcomes": {"50 to 150 °C": "no growth of NiSi, with solid Si3N4 favoured", "175 to 400 °C": "no growth of NiSi, with solid SiO2 favoured", "425 to 575 °C": "self-limited growth, off the film's composition, with solid SiO2 favoured", "600 to 650 °C": "self-limited growth, off the film's composition"}, "°C": [100, 150, 200, 250, 300, 350, 400], "Ni in a cycle": [0, 0.0081, 0.042, 0.032, 0.067, 0.11, 0.12], "Si in a cycle": [0, 0, 0.05, 0.05, 0.13, 0.21, 0.23], "Ni from the precursor alone, with no sink for its carbon": [0, 0, 0, 0.015, 0, 0, 0], "Ni from the precursor alone, if its residues can form solids, and its carbon graphite, with no barrier": [0, 0, 0, 0.015, 0, 0, 0], "still_changing_in_the_last_cycle": "175 to 200 and 375 to 400 °C", "earlier_cycles_that_did_grow_where_the_last_doesn't,_if_ten_or_more": {"75 °C": 11, "200 °C": 18, "225 °C": 32, "250 °C": 16, "275 °C": 14, "300 °C": 12, "325 °C": 12, "350 °C": 10, "375 °C": 20, "400 °C": 37}, "C left in broken ligands by its first dose": [7.1, 14, 14, 16, 18, 20, 22], "at_400_°C_where_the_cycles_give_no_growth": {"left_on_each_nm2": {"Si*": 13, "O*": 3.5, "cyclo[CCCHCHCH]*": 2.9, "CHCHCH*": 0.052}, "most_limiting_step": "None was confirmed. Making 2 OH* → H2O* + O* ten times faster both ways raises the growth a few cycles later from 0.11 to 0.26, the most of 16 tried that pile up no residue, but that gain fades. Over the last 20 of 200 more cycles the mean growth is 0.13 with that haste, and 0.11 without. No other step was followed so long."}}, "RPBE": {"outcomes": {"50 to 75 °C": "no growth of NiSi, with solid Si3N4 favoured", "100 to 200 °C": "no growth of NiSi, with solid SiO2 favoured", "225 to 325 °C": "self-limited growth, off the film's composition, with solid SiO2 favoured", "350 to 375 °C": "self-limited growth, with solid SiO2 favoured", "400 °C": "self-limited growth, off the film's composition, with solid SiC favoured", "425 to 525 °C": "no growth of NiSi, with solid SiC favoured", "550 to 650 °C": "self-limited growth, off the film's composition, with solid SiC favoured"}, "°C": [100, 150, 200, 250, 300, 350, 400], "Ni in a cycle": [0.0081, 0, 0.11, 0.58, 1.2, 1.1, 0.19], "Si in a cycle": [0, 0.01, 0.06, 0.31, 0.68, 1.1, 0.4], "Ni from the precursor alone, with no sink for its carbon": [0, 0.011, 0, 0.011, 0.0073, 0.0072, 0], "Ni from the precursor alone, if its residues can form solids, and its carbon graphite, with no barrier": [0, 0.011, 0, 0.011, 0.0073, 0.0072, 0], "still_changing_in_the_last_cycle": "125 and 350 to 450 °C", "earlier_cycles_that_did_grow_where_the_last_doesn't,_if_ten_or_more": {"150 °C": 20, "175 °C": 13, "200 °C": 12}, "C left in broken ligands by its first dose": [0.011, 0.55, 8.1, 14, 14, 15, 14], "at_200_°C_where_the_cycles_give_no_growth": {"left_on_each_nm2": {"O*": 10, "Si*": 2.6, "Ni*": 2.6, "H*": 1.8}, "most_limiting_step": "H* + O* → OH*, in the dose and purge of H2. Its barrier on the bare face is 1.47 eV. Made ten times faster both ways, it raises the growth a few cycles later from 0.11 to 0.17, the most of 17 tried that pile up no residue. Over the last 20 of 200 more cycles the mean growth is 0.18 with that haste, and 0.11 without."}}, "rev-vdW-DF2, if every adsorbate crowds every other": {"50 to 250 °C": "no growth of NiSi, with solid Si3N4 favoured", "275 to 450 °C": "no growth of NiSi, with solid C favoured", "475 to 500 °C": "self-limited growth, off the film's composition, with solid SiC favoured", "525 to 550 °C": "self-limited growth, off the film's composition, with solid C favoured", "575 to 600 °C": "self-limited growth; a dose converts or removes nearly all of the main solid within reach, so the amounts may depend on that assumed depth", "625 to 650 °C": "self-limited growth, off the film's composition; a dose converts or removes nearly all of the main solid within reach, so the amounts may depend on that assumed depth"}}, "one_simulated_cycle": {"about": "Cycle 100 of rev-vdW-DF2's simulation at 300 °C, on each nm². Only the largest amounts are given.", "doses": [{"dose": "NiCp(NO)", "gases_given_off_less_taken_up": {"NiCp(NO)(g)": -2.1, "N2(g)": 0.056, "H2(g)": 0.0052}, "left_after_its_purge": {"O*": 7.6, "cyclo[CH(Si)CHCHCHCH]*": 2.1, "N*": 2.0, "Si*": 1.6, "cyclo[CCCHCHCH]*": 1.1, "CHCHCH*": 0.13}, "change_in_solids": {"NiSi(s)": 2.1, "NiSi2(s)": -0.044}}, {"dose": "SiH4", "gases_given_off_less_taken_up": {"H2(g)": 8.4, "SiH4(g)": -4.2, "CpH(g)": 0.13, "N2(g)": 0.015}, "left_after_its_purge": {"O*": 7.6, "Si*": 3.7, "cyclo[CH(Si)CHCHCHCH]*": 2.0, "N*": 2.0, "cyclo[CCCHCHCH]*": 1.1, "CHCHCH*": 0.13}, "change_in_solids": {"NiSi2(s)": 2.2, "NiSi(s)": -2.2}}, {"dose": "H2", "gases_given_off_less_taken_up": {"H2(g)": -6.1, "H2O(g)": 2.1, "CpH(g)": 2.0, "NH3(g)": 2.0}, "left_after_its_purge": {"Si*": 5.7, "O*": 5.5, "cyclo[CCCHCHCH]*": 1.1, "CHCHCH*": 0.13}, "change_in_solids": {"NiSi2(s)": -0.054, "NiSi(s)": 0.053}}], "atoms_still_piling_up_in_each_cycle": {"C": 0.016, "H": 0.0097}}, "simulated_window_up_to_400_°C": {"rev-vdW-DF2": "none", "r²SCAN+rVV10": "none", "optB88-vdW": "none", "RPBE": "none", "agreement": "No functional has one.", "rev-vdW-DF2, if every adsorbate crowds every other": "none", "self-limited growth, without the window's other conditions": {"rev-vdW-DF2": "200 to 250, 300 and 350 to 400 °C", "r²SCAN+rVV10": "250 to 400 °C", "optB88-vdW": "none", "RPBE": "225 to 400 °C"}}}